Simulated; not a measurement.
{"formula": "TeSe2", "space_group": "P2_1", "property": "lattice thermal conductivity", "of": {"temperature_K": 600}, "method": {"name": "the phonons' Boltzmann equation by relaxation times, with three-phonon and isotope scattering, and wave-like tunnelling between branches, on forces from r²SCAN+rVV10", "program": "The DFT code and phono3py 4.13, with our own scripts for the force constants", "known_error": "In our tests near 300 K, some in PBEsol, crystals that were too anharmonic for this method or had imaginary modes came out at 0.3 to 4 times the measured value."}, "notes": ["Te and Se are ordered here on sites with like surroundings, over which a real sample may mix them at random. The conductivity is the ordered model's. Scattering by disorder is left out, so the disordered alloy's may be several times lower, above all where it mixes unlike masses.", "An element's sites are numbered in the order in which the structure lists them.", "Wavevectors q are in the reciprocal axes of the conventional cell.", "The values leave out spin–orbit coupling.", "The remaining notes are on the crystal's structure and ground state.", "Without spin–orbit coupling, a narrow gap in r²SCAN+rVV10 of a compound of Sb, Te, Hg or Tl can be too wide as well as too narrow."], "caution": "Some of these results are doubtful; see the notes after them.", "structure": {"cell": {"a": 5.245, "b": 4.15, "c": 8.799, "beta": 102.66}, "sites": [["Te", "2a", 0.0989, 0, 0.2296], ["Se", "2a", 0.2839, 0.8975, 0.8781], ["Se", "2a", 0.489, 0.391, 0.331]], "relaxed_in": "r²SCAN+rVV10", "starting_structure": "a calculated one from the Alexandria database"}, "values": {}, "ground_state": {"method": "r²SCAN+rVV10", "program": "dft", "energy_above_hull_meV_per_atom": 28, "magnetic_order": "none"}, "notes_on_the_results": {"notes": ["The conductivity isn't settled, since the fitted force constants give imaginary phonons, among them a long sound wave of 4i cm⁻¹ at q = (0, 1/17, 0) (in the Brillouin zone of P2_1), with 57% of its kinetic energy on Se (29% on Se2 and 28% on Se1) and 43% on Te, which may be the fit's error or a real instability.", "With the imaginary modes simply left out, phono3py gives 0.66 W/(m K) at 600 K, as a mean over directions, with principal values from 0.19 to 1.0. That is by relaxation times and tunnelling, and without four-phonon scattering. It may be far off, and counts as no value. In our test in DFT, five real crystals with modes of up to 110i cm⁻¹ came out at 0.3 to 1.9 times their measured conductivities.", "A separate calculation of its harmonic spectrum, by frozen waves, found no imaginary mode at its own wavevectors.", "The remaining notes are on the crystal's structure and ground state.", "The crystal lies 28 meV per atom above another structure of this formula, one from the Materials Project in space group C2."]}, "run_times": {"this_property": ["Drawing of randomly displaced supercells: 1 s on 4 vCPUs (AMD EPYC).", "r²SCAN+rVV10 single point, 112 runs: from 7 s (24 atoms, 12 k-points) to 16 s (30 atoms, 12 k-points) on 16 vCPUs (AMD EPYC), summing to 20 min.", "r²SCAN+rVV10 single point, 136 runs: from 11 s (18 atoms, 8 k-points) to 23 s (24 atoms, 9 k-points) on 4 vCPUs (AMD EPYC), summing to 40 min.", "r²SCAN DFPT permittivity and Born charges with their ground state (6 atoms, 120 k-points, further k-points of its own for the field's response): 50 s on 16 vCPUs (AMD EPYC).", "phono3py, harmonic phonons, after a fit of force constants to given forces (6 atoms, 1,989 q-points): 56 s on 16 vCPUs (Intel Xeon).", "phono3py, phonon Boltzmann transport by relaxation times with three-phonon scattering, after a fit of force constants to given forces (6 atoms, 1,989 q-points): 3.1 min on 16 vCPUs (Intel Xeon).", "Together these used 9.4 vCPU-hours."]}}